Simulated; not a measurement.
{"formula": "LaBi2", "space_group": "Cmmm", "property": "plasma frequency and Fermi velocity", "method": {"name": "r²SCAN+rVV10", "program": "The DFT code and BoltzTraP2 26.3.1", "known_error": "In our tests on 28 metals, its plasma frequencies missed the measured ones by 13% in the median and were mostly too high, most of all in the magnets Fe and FeSn, at 1.7 and 2.6 times the measured."}, "notes": ["BoltzTraP2 interpolated the bands from 1283 irreducible k-points. The sums over the Fermi surface are at 300 K, without spin–orbit coupling. The plasma frequency is Drude's, unscreened. All electrons are taken to have one mean free path λ, which isn't calculated. Correlations that make electrons heavier are left out."], "structure": {"cell": {"a": 4.702, "b": 17.206, "c": 4.726}, "sites": [["La", "4i", 0, 0.3576, 0], ["Bi", "2a", 0, 0, 0], ["Bi", "2c", 0.5, 0, 0.5], ["Bi", "4j", 0, 0.183, 0.5]], "relaxed_in": "r²SCAN+rVV10", "starting_structure": "a calculated one from the Alexandria database"}, "values": {"plasma_frequency_eV": 4.49, "rms_fermi_velocity_1e5_m_per_s": 7.6, "resistivity_times_mean_free_path_1e-16_ohm_m2": 20.3, "lowest_plasma_frequency_eV": 3.06, "highest_plasma_frequency_eV": 5.63, "resistivity_times_mean_free_path_along_best_axis_1e-16_ohm_m2": 13.8, "resistivity_times_mean_free_path_along_worst_axis_1e-16_ohm_m2": 33.9}, "ground_state": {"method": "r²SCAN+rVV10", "program": "dft", "energy_above_hull_meV_per_atom": 23, "magnetic_order": "none"}, "notes_on_the_results": {"notes": ["The plasma frequency is 5.63 eV along a, 4.42 along c and 3.06 along b, with a root mean square of 4.49. On their own k-mesh, these sums have 0.43 states per eV and atom at the Fermi level.", "The resistivity times λ is 13.8 × 10⁻¹⁶ Ω m² along a, 22.0 along c and 33.9 along b, with a harmonic mean of 20.3.", "The remaining notes are on the crystal's structure and ground state.", "The crystal lies 23 meV per atom above another structure of this formula, one from our own calculations in space group C2/m."]}, "run_times": {"this_property": ["r²SCAN+rVV10 single point with band energies, 7 runs (6 atoms, 280 k-points): from 7 s (bands at 84 k-points) to 23 s (bands at 1,283 k-points) on 16 vCPUs, summing to 90 s.", "BoltzTraP2, band interpolation and Boltzmann transport, 4 runs (6 atoms, 5 bands): from 5 s (84 irreducible k-points) to 14 s (1,283 irreducible k-points) on 4 vCPUs (AMD EPYC), summing to 33 s.", "Together these used 26 vCPU-minutes."]}}